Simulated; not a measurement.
{"formula": "PbSe", "space_group": "Fm-3m", "property": "a dopant's or impurity's charge states, levels and formation energy", "of": {"defect": "Sb on Pb's site"}, "series": ["Guests on Pb's site in PbSe (Fm-3m)", "Sb on Pb's site in different crystals"], "results": {"r²SCAN+rVV10": {"method": {"name": "r²SCAN+rVV10 supercell at one k-point, searched from several starting structures in PBEsol, corrected for its size, and set against HSE06's band edges, with the energies of the states that are stable or nearly so from a larger supercell of 128 atoms at four k-points", "program": "VASP 6.6.1 for the supercells and the alignment of the band edges, and our DFT code for the host's permittivities, gap in HSE06 and competing phases, with our own scripts for the search, the relaxations and the size correction", "known_error": "As it's run here, 16 levels of single donors were 0.12 eV from measured ones on average, or 39% of their mean depth. It gave no value for 4 more, which may be the harder ones. For impurities of all sorts it missed our pass mark in Ge, since it lacked over a fifth of the levels and it often mistook the change from one guest to another: 29 levels were 24% of the gap off on average, and mostly too high. The tests of the method as it's run here weren't blind: the calculation, and our rules for which values count, were refined after results on those cases had been seen, though nothing was fitted to them. With earlier builds and no larger supercell, a blind test missed our pass mark on 20 donors, whose depths were 0.15 eV from measured ones on average (75% of the mean depth). Formation energies were checked only for 8 interstitial 3d metals in Si, and were 0.43 eV (16%) from measured ones on average, and mostly too low.", "formation_energies": "They are VASP's, all lowered by 0.01 eV, which is our DFT code's difference from it on single points at a charge of +1, each with its own elements. That is because VASP's PAW files here are lighter."}, "values": {"host_band_gap_in_HSE06_eV": 0.72, "stable_charges": [1, 0], "further_charges_may_be_stable": true, "transition_levels": [{"charges": "+1/0", "rests_on": "a hydrogen-like model with r²SCAN's band mass", "above_valence_band_eV": 0.72, "below_conduction_band_eV": 0.0, "kind": "shallow donor"}], "formation_energy_with_fermi_level_at_valence_band_top_eV": {"+1": -0.1, "0": 0.62}, "formation_energy_with_fermi_level_in_mid_gap_eV": 0.27, "growth_for_these_energies": {"favours_the_defect": "most", "chemical_potentials_from_elements_at_0_K_eV": {"Sb": 0.0, "Pb": -0.85}, "in_equilibrium_with": ["elemental Sb", "solid Sb₂Se₃ from the Materials Project"]}}, "bader_charges": {"method": "Bader's partition of r²SCAN+rVV10's density in our DFT code, on VASP's structures and spins, in units of e. They are usually much smaller than formal charges.", "by_the_cell's_charge": {"+1": {"guest": 1.02, "atom_that_it_replaces": 0.96, "nearest_neighbours": [{"element": "Se", "count": 6, "mean_charge": -0.88, "in_the_perfect_crystal": -0.96}]}}}, "second_code": {"method": "Our DFT code repeated the stable states in r²SCAN+rVV10 as single points on VASP's structures and spins, with its own PAW files and its own energies of the elements. It then searched each for a lower electronic state, with the spin free and the atoms held. The structures, the band edges, any change in a larger supercell and any hydrogen-like estimate are taken from the first calculation, so those aren't checked.", "formation_energy_from_the_elements_in_mid_gap": {"VASP_eV": 1.12, "dft_eV": 1.12, "difference_as_percent": -0.4}, "search_by_charge": {"+1": "It found no state more than 0.05 eV lower."}}}, "HSE06": {"method": {"name": "HSE06 supercell at one k-point, with the atoms relaxed from where r²SCAN+rVV10 left them after a search in PBEsol, and corrected for its size, with r²SCAN+rVV10's changes of energy in a larger supercell of 128 atoms at four k-points", "program": "Our DFT code, after the semilocal runs in VASP 6.6.1, with our own scripts for the search, the relaxations and the size correction", "known_error": "As it's run here, 19 levels of single donors were 0.10 eV from measured ones on average, or 32% of their mean depth. It gave no value for 1 more, which may be the harder ones. For impurities of all sorts it missed our pass mark in Ge, since it lacked over a fifth of the levels and it often mistook the change from one guest to another: 30 levels were 24% of the gap off on average, and mostly too high. The tests of the method as it's run here weren't blind: the calculation, and our rules for which values count, were refined after results on those cases had been seen, though nothing was fitted to them. With an earlier build of VASP, no larger supercell and the atoms held, a blind test missed our pass mark on 20 donors, whose depths were 0.13 eV from measured ones on average (59% of the mean depth)."}, "values": {"host_band_gap_eV": 0.72, "stable_charges": [1, 0], "further_charges_may_be_stable": true, "transition_levels": [{"charges": "+1/0", "rests_on": "a hydrogen-like model with r²SCAN's band mass", "above_valence_band_eV": 0.72, "below_conduction_band_eV": 0.0, "kind": "shallow donor"}]}}, "DD-RSH-CAM": {"method": {"name": "DD-RSH-CAM supercell at one k-point, with the atoms relaxed from where r²SCAN+rVV10 left them after a search in PBEsol, and corrected for its size, with r²SCAN+rVV10's changes of energy in a larger supercell of 128 atoms at four k-points", "program": "Our DFT code, after the semilocal runs in VASP 6.6.1, with our own scripts for the search, the relaxations and the size correction", "known_error": "As it's run here, 20 levels of single donors were 0.15 eV from measured ones on average, or 50% of their mean depth, and mostly too deep. For impurities of all sorts it missed our pass mark in Ge, since it lacked over a fifth of the levels and it often mistook the change from one guest to another: 30 levels were 23% of the gap off on average, and mostly too high. The tests of the method as it's run here weren't blind: the calculation, and our rules for which values count, were refined after results on those cases had been seen, though nothing was fitted to them. With an earlier build of VASP, no larger supercell and the atoms held, a blind test missed our pass mark on 17 donors, whose depths were 0.19 eV from measured ones on average (79% of the mean depth)."}, "values": {"host_band_gap_eV": 0.54, "stable_charges": [1, 0], "further_charges_may_be_stable": true, "transition_levels": [{"charges": "+1/0", "rests_on": "a hydrogen-like model with r²SCAN's band mass", "above_valence_band_eV": 0.54, "below_conduction_band_eV": 0.0, "kind": "shallow donor"}]}}}, "agreement": "The functionals r²SCAN+rVV10, HSE06 and DD-RSH-CAM agree that this defect can turn positive (a donor level), and that it is stable at a charge of +1 and 0. A level counts here however deep it is, and needn't dope the crystal. Further charges may be stable in each. The one level that can be compared is (+1/0): r²SCAN+rVV10, HSE06 and DD-RSH-CAM make it shallow by the same hydrogen-like model, and differ by under 1% of the gap. These results aren't independent: the hybrids start from r²SCAN+rVV10's structures and spins, or from each other's, and try no other charge, and r²SCAN+rVV10 takes HSE06's band edges.", "formation_energy_from_the_elements_in_mid_gap": {"about": "The guest comes from its element at 0 K, and any atom that it replaces returns to its own, so no compound limits their chemical potentials. The Fermi level is in the middle of HSE06's gap, and each method has its own lowest charge there. The elements have r²SCAN's structures and magnetic orders in each method, but for weak moments and moves worth under 0.05 eV, and any change that r²SCAN found in a larger supercell is added in each. Unless it's noted otherwise, the r²SCAN and rev-vdW-DF2 values are VASP's, shifted by our DFT code's difference from it on single points in r²SCAN. The HSE06 value comes from the same code and supercells as its levels, with no dispersion forces. The rev-vdW-DF2 value comes from single points in VASP on r²SCAN's structures and spins, at each charge within 0.5 eV of the lowest in r²SCAN. HSE06's and rev-vdW-DF2's formation energies haven't been checked against measurements.", "r²SCAN+rVV10": {"program": "VASP, shifted towards our DFT code", "charge": 1, "energy_eV": 1.12}, "HSE06": {"program": "our DFT code", "charge": 1, "energy_eV": 0.96, "by_charge_with_fermi_level_at_valence_band_top_eV": {"+1": 0.6}}, "rev-vdW-DF2": {"program": "VASP, shifted towards our DFT code", "charge": 1, "energy_eV": 0.89}, "agreement": {"on_the_sign": "they agree", "spread_eV": 0.23, "spread_as_percent_of_the_mean_size": 23}}, "explaining_quantities": {"about": "These are for the first supercell, and the charges that came out stable, except those whose energy is only an estimate. Each functional relaxes from the last one's structure, and stops once it's predicted to gain under 8 meV more (16 in r²SCAN, after its first step), so distances may be a few hundredths of an Å off its own minimum, or still the last one's. One k-point can split bonds that should be equal, by as much as 6% for a soft centre in a narrow gap, and so a splitting of that size doesn't show a real distortion. A guest's move off its site may be false too. Orbitals are Kohn–Sham ones at the supercell's one k-point, which misses the band edges, and count from that functional's own valence-band top with no correction for the cell's charge, so they aren't transition levels. The nearest atoms needn't all be bonded.", "host_band_edges_on_r²SCAN+rVV10's_structure_with_the_mean_potentials_aligned": {"r²SCAN+rVV10": {"valence_band_top_eV": 0.0, "conduction_band_bottom_eV": 0.57}, "HSE06": {"valence_band_top_eV": -0.12, "conduction_band_bottom_eV": 0.6}}, "host_static_permittivity_in_r²SCAN_principal_values": [215.4, 215.4, 215.4], "r²SCAN+rVV10": {"moments_and_shares": "within VASP's atomic spheres", "nearest_atoms_of_the_replaced_atom_Å": {"Se": [3.07, 3.07, 3.07, 3.07, 3.07, 3.07]}, "by_charge": {"+1": {"no_atom_moved_in_this_functional": true, "nearest_atoms_Å": {"Se": [2.71, 2.72, 2.83, 3.02, 3.22, 3.22]}, "guest_off_its_site_Å": 0.17, "largest_move_of_a_host_atom_Å": 0.25, "the_cell's_moment_μB": 0, "highest_filled_orbital": {"eV": -0.4, "percent_on_the_guest": 1}, "lowest_empty_orbital": {"eV": 0.84, "percent_on_the_guest": 9}}}}, "HSE06": {"moments_and_shares": "Hirshfeld's and Voronoi's, in our DFT code", "nearest_atoms_of_the_replaced_atom_Å": {"Se": [3.07, 3.07, 3.07, 3.07, 3.07, 3.07]}, "by_charge": {"+1": {"nearest_atoms_Å": {"Se": [2.66, 2.67, 2.79, 3.06, 3.26, 3.26]}, "guest_off_its_site_Å": 0.23, "largest_move_of_a_host_atom_Å": 0.26, "the_cell's_moment_μB": 0, "highest_filled_orbital": {"eV": -0.46, "percent_on_the_guest": 1}, "lowest_empty_orbital": {"eV": 1.05, "percent_on_the_guest": 6}}}}, "DD-RSH-CAM": {"moments_and_shares": "Hirshfeld's and Voronoi's, in our DFT code", "nearest_atoms_of_the_replaced_atom_Å": {"Se": [3.07, 3.07, 3.07, 3.07, 3.07, 3.07]}, "by_charge": {"+1": {"nearest_atoms_Å": {"Se": [2.68, 2.69, 2.8, 3.04, 3.24, 3.24]}, "guest_off_its_site_Å": 0.21, "largest_move_of_a_host_atom_Å": 0.26, "the_cell's_moment_μB": 0, "highest_filled_orbital": {"eV": -0.49, "percent_on_the_guest": 1}, "lowest_empty_orbital": {"eV": 0.87, "percent_on_the_guest": 6}}}}}, "structure": {"host": {"relaxed_in": "r²SCAN+rVV10", "relaxed_by": "our DFT code", "cell": {"a": 6.141}, "sites": [["Pb", "4a", 0, 0, 0], ["Se", "4b", 0.5, 0.5, 0.5]], "starting_structure": "a measured one from the Crystallography Open Database"}, "defect_in_r²SCAN+rVV10": {"supercell_vectors_Å": [[9.211, 0.0, -9.211], [0.0, 9.211, -9.211], [9.211, 9.211, 0.0]], "the_16_nearest_atoms_from_the_guest_by_charge_Å": {"+1": [["Se", 2.71, -0.04, -0.18], ["Se", -0.19, -0.04, 2.72], ["Se", -0.18, 2.82, -0.18], ["Se", -0.18, -3.01, -0.18], ["Se", -0.19, -0.05, -3.21], ["Se", -3.22, -0.05, -0.18], ["Pb", 3.03, -0.03, 3.03], ["Pb", 3.01, 3.09, -0.08], ["Pb", -0.08, 3.09, 3.01], ["Pb", -0.08, -3.13, 3.0], ["Pb", 3.0, -3.14, -0.08], ["Pb", 3.0, -0.03, -3.16], ["Pb", -3.17, -0.03, 3.0], ["Pb", -0.09, 3.04, -3.16], ["Pb", -3.16, 3.04, -0.08], ["Pb", -3.14, -3.1, -0.09]]}}}, "notes": {"on all the methods": ["Charges from +3 to −1 were calculated, in a supercell of 54 atoms whose images lie 13.0 Å apart. There, at one mean-value k-point, away from Γ, VASP relaxed 28 defect structures with PBEsol, and then, with r²SCAN+rVV10, the best at each charge that the defect held. A relaxation stops, often at its first step in the second functional, once it is predicted to gain under 4 meV more in the first or 8 meV in the second (16 after its first step), and that gain is counted. One that runs out of steps may have up to 50 meV left. The size correction (after Kumagai and Oba) uses a static permittivity of over 200. Of the structures in PBEsol, 12 began from random distortions, at a charge of +1. Where PBEsol left other forms near the best there, the lowest few were relaxed in r²SCAN+rVV10 too. That stage, with its finds carried to nearby charges, lowered the first supercell's own state by 0.12 eV at +1. Its best at +3 was so far from stable in PBEsol that it was taken no further.", "At a charge of −1 the extra electrons spread widely from each of the search's usual starting structures that settled in PBEsol, whose conduction band lies too low. So three distorted starting structures were relaxed again at a k-point where that band lies 0.86 eV higher. None gave a settled structure with those electrons localised in the gap. A DX centre isn't ruled out.", "Only the nearest neighbours are listed, so longer bonds may be left out.", "Every value leaves out spin–orbit coupling, which in r²SCAN+rVV10 narrows the host's gap by 0.54 eV (95%).", "The host was relaxed with its symmetry kept. On a coarser k-mesh that both codes took, VASP's gap with the supercell's PAW files differs from our DFT code's in HSE06 by +0.020 eV (+2.7%), and in DD-RSH-CAM by +0.061 eV (+11.4%). The conduction-band bottom is set by our DFT code's gap, so depths below it from VASP's cells would change by as much against VASP's own.", "DD-RSH-CAM's share of exact exchange comes from the electronic permittivity in r²SCAN, and wasn't made self-consistent. Fitted to the screening in the random-phase approximation on r²SCAN's bands, its inverse range is 1.19 Å⁻¹.", "Spin–orbit coupling closes the host's gap in r²SCAN, or nearly does, and may invert its bands, so that gap's change may understate how far the edges move.", "The search can still miss a lower structure. In 91 settled defects of a random sample, twelve further random starting structures at each charge that they held lowered the least energy at some Fermi level by over 0.1 eV in 11, in r²SCAN's first supercell. The median of those falls was 0.4 eV (17% of the gap), and the largest 1.9 eV. Counting unstable charges too, 27 of 424 states fell by over 0.1 eV. This record's values include no such further random structures.", "At a charge of +1, the stage with random starts replaced the search's earlier state, for a gain of under 0.5 eV. That earlier state didn't go on to any larger supercell or hybrid, where it could be the lower. ", "To scale any error here, 0.1 eV is 14% of this crystal's gap in HSE06. The tests and other runs of ours that the methods' notes cite mostly used earlier builds of the programs."], "on r²SCAN+rVV10": ["Aligned by the mean electrostatic potential, HSE06's valence-band top lies 0.12 eV below r²SCAN+rVV10's, and its conduction-band bottom 0.03 eV above r²SCAN+rVV10's, whose gap is 0.57 eV with the supercell's settings. Unless it is said below, a deep level stays put while those edges move, so its depth changes by that edge's shift.", "With r²SCAN+rVV10, VASP also relaxed the states that are stable or nearly so in a larger supercell, of 128 atoms whose images lie 17.4 Å apart, and corrected them likewise. That changed their energies by +0.11 eV at +1. In that cell they and the perfect crystal were last relaxed with four k-points in place of one, which by itself changed their energies by up to 0.01 eV. The results include those changes, while the structures are the first cell's. Any other charge takes the change of the nearest one that was repeated. Counting from the valence-band top, the first cell alone gave (+1/0) shallow, under 0.01 eV from the conduction-band bottom by a hydrogen-like model. A still larger cell might move the formation energy by up to as much again, either way.", "The level (+1/0) is shallow: no deeper state of its electron was found by a search that began in PBEsol, and a hydrogen-like model with a calculated band mass of 0.17 free-electron masses binds it by under 0.01 eV.", "At a charge of +1, it has 6 Se at 2.71 to 3.22 Å, where Pb had 6 Se at 3.07 Å.", "With the Fermi level less than 0.10 eV above the valence-band top its energy is below zero, so it would form until it had pushed the Fermi level back.", "The chemical potentials rest on energies at 0 K in r²SCAN+rVV10, by our DFT code, of the elements, the host and any competing phases, each relaxed within its symmetry and searched for lower magnetic states in small cells. Those phases were picked from lists of known and predicted crystals by earlier calculations and learned potentials' estimates, so one may have been missed. Unmeasured cells that seem to be only the host with a little of the guest weren't counted."], "on HSE06": ["Our DFT code then relaxed the perfect cell and two of the defect's structures in HSE06, on the same lattice but without dispersion forces. The perfect cell's atoms hardly moved. The valence-band top is the perfect cell's highest level, moved by HSE06's step from its k-point to the true top, and the gap of 0.7 eV is HSE06's by our DFT code.", "At each structure's end our DFT code searched for a lower electronic state, with the net spin free. The atoms were held in that search, so it can miss a state that is lower only once they have moved. For the states that count it found none more than 0.03 eV lower.", "With r²SCAN+rVV10, VASP also relaxed the states that are stable or nearly so in a larger supercell, of 128 atoms whose images lie 17.4 Å apart, and corrected them likewise. That changed their energies by +0.11 eV at +1. In that cell they and the perfect crystal were last relaxed with four k-points in place of one, which by itself changed their energies by up to 0.01 eV. HSE06 wasn't run in that cell, and its energies at those charges are given the same changes. Any other charge takes the change of the nearest one that was repeated.", "As the Fermi level rises through the gap, the defect's charge goes from +1 to 0. (+1/0) is shallow: no deeper state of its electron was found, and a hydrogen-like model with a calculated band mass of 0.17 free-electron masses binds it by under 0.01 eV. No negative state was found to be stable in the gap.", "Counting from the valence-band top, the study from r²SCAN+rVV10's energies, in the same gap, has (+1/0) shallow, under 0.01 eV from the conduction-band bottom by a hydrogen-like model.", "At a charge of +1, it has 6 Se at 2.66 to 3.26 Å, where Pb had 6 Se at 3.07 Å.", "In HSE06 some of the charge is in a band at a charge of 0, so that state is left out.", "The defect's own relaxation in HSE06 gained 0.02 eV at +1.", "These further numbers aren't settled. A state at a charge of 0 isn't counted, since some of the charge is in a band. If it is counted, then by HSE06's own states, at +1 and 0, (+1/0) lies 0.20 eV inside the conduction band. The energy of so spread an electron depends on the cell. At its one k-point, the perfect crystal's lowest empty level lies 0.36 eV above the conduction-band bottom, and the electron gains up to 0.08 eV by exchange with itself.", "A shallow level's depth isn't the hybrid's own, since the model takes the mass and permittivity that the study in r²SCAN used."], "on DD-RSH-CAM": ["Our DFT code then relaxed the perfect cell and two of the defect's structures in DD-RSH-CAM, on the same lattice but without dispersion forces. The perfect cell's atoms hardly moved. The valence-band top is the perfect cell's highest level, moved by DD-RSH-CAM's step from its k-point to the true top, and the gap of 0.5 eV is DD-RSH-CAM's by our DFT code. DD-RSH-CAM's share of exact exchange falls from 100% at short range to 6% at long range, which is the inverse of the crystal's electronic permittivity, and is half way between at 0.4 Å.", "At each structure's end our DFT code searched for a lower electronic state, with the net spin free. The atoms were held in that search, so it can miss a state that is lower only once they have moved. For the states that count it found none more than 0.03 eV lower.", "With r²SCAN+rVV10, VASP also relaxed the states that are stable or nearly so in a larger supercell, of 128 atoms whose images lie 17.4 Å apart, and corrected them likewise. That changed their energies by +0.11 eV at +1. In that cell they and the perfect crystal were last relaxed with four k-points in place of one, which by itself changed their energies by up to 0.01 eV. DD-RSH-CAM wasn't run in that cell, and its energies at those charges are given the same changes. Any other charge takes the change of the nearest one that was repeated.", "As the Fermi level rises through the gap, the defect's charge goes from +1 to 0. (+1/0) is shallow: no deeper state of its electron was found, and a hydrogen-like model with a calculated band mass of 0.17 free-electron masses binds it by under 0.01 eV. No negative state was found to be stable in the gap.", "Counting from the valence-band top, the study from r²SCAN+rVV10's energies, in HSE06's gap of 0.7 eV, has (+1/0) shallow, under 0.01 eV from the conduction-band bottom by a hydrogen-like model.", "At a charge of +1, it has 6 Se at 2.68 to 3.24 Å, where Pb had 6 Se at 3.07 Å.", "In DD-RSH-CAM some of the charge is in a band at a charge of 0, so that state is left out.", "The defect's own relaxation in DD-RSH-CAM gained 0.01 eV at +1.", "These further numbers aren't settled. A state at a charge of 0 isn't counted, since some of the charge is in a band. If it is counted, then by DD-RSH-CAM's own states, at +1 and 0, (+1/0) lies 0.27 eV inside the conduction band. The energy of so spread an electron depends on the cell. At its one k-point, the perfect crystal's lowest empty level lies 0.36 eV above the conduction-band bottom, and the electron gains up to 0.10 eV by exchange with itself.", "A shallow level's depth isn't the hybrid's own, since the model takes the mass and permittivity that the study in r²SCAN used."]}, "run_times": ["HSE06 single point, with a search for lower states, in our DFT code (54 atoms): 208 s on 8 vCPUs (AMD EPYC).", "HSE06 relaxation, with a search for lower states, in our DFT code, 3 runs (54 atoms): 107 to 4,721 s each on 8 vCPUs (AMD EPYC, Intel Xeon).", "HSE06 band edges of the host in our DFT code (2 atoms): 6 s on 16 vCPUs (AMD EPYC).", "DD-RSH-CAM single point, with a search for lower states, in our DFT code (54 atoms): 393 s on 8 vCPUs (AMD EPYC).", "DD-RSH-CAM relaxation, with a search for lower states, in our DFT code, 3 runs (54 atoms): 129 to 1,271 s each on 8 vCPUs (AMD EPYC, Intel Xeon).", "DD-RSH-CAM band edges of the host in our DFT code (2 atoms): 6 s on 16 vCPUs (AMD EPYC).", "HSE06 single point of a reference in our DFT code, 2 runs (1 to 2 atoms): 15 to 18 s each on 8 vCPUs (AMD EPYC).", "r²SCAN+rVV10 single point, with a search for lower states, in our DFT code, 2 runs (54 atoms): 60 to 78 s each on 8 vCPUs (AMD EPYC, Intel Xeon).", "r²SCAN+rVV10 single point of a reference in our DFT code, 2 runs (1 to 2 atoms): 4 to 10 s each on 8 vCPUs (AMD EPYC)."]}